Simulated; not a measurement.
{"formula": "Ir2PdZn9", "space_group": "P4/mmm", "property": "relaxed structure and formation energy", "method": {"name": "r²SCAN", "program": "dft", "known_error": "On alloys and other crystals with few anions or none in our tests, it missed measured formation enthalpies by 0.05 eV per atom and volumes by 1.5% on average. Its competing phases and elements may have used any of our builds. Put on one zero, their energies agreed within 0.13 meV per atom in nine of ten, but about one magnetic run in fifty ended in another state."}, "notes": ["A learned potential took the relaxation's first steps, and DFT finished it. No distortion of lower symmetry was looked for, except any that an order of spins or orbitals brings, so the crystal may be unstable against one.", "The values with spin–orbit coupling rest on a further run, with no atom moved. All the others leave it out.", "The hull is built from a list of measured and predicted phases of these elements, in the same method. Most of those were relaxed by a learned potential and then loosely by DFT, which in a few left the potential's cell as it was.", "In our tests the cohesive energies of 22 transition metals missed by 0.4 eV per atom on average, and a compound carries its elements' errors in proportion.", "The states at the Fermi level are averaged over about 0.1 eV.", "A label such as Zn1 counts that element's sites, in the structure's order.", "The formation energy is relative to fcc Ir, fcc Pd (ferromagnetic in r²SCAN, unlike the real metal; the moments lower that metal by about 10 meV per Pd atom) and hcp Zn.", "Our list of phases has no other structure of this formula, so none was compared."], "values": {"formation_energy_eV_per_atom": -0.275, "energy_above_hull_meV_per_atom": 35, "cohesive_energy_eV_per_atom": 2.91, "band_gap_eV": 0.0, "states_at_fermi_level_per_eV_per_atom": 0.34, "unenhanced_sommerfeld_coefficient_mJ_per_K2_per_mol_of_atoms": 0.81, "density_g_per_cm3": 10.91, "volume_Å3_per_atom": 13.69, "magnetic_order": "none", "formation_energy_with_spin_orbit_eV_per_atom": -0.266, "band_gap_with_spin_orbit_eV": 0.0, "states_at_fermi_level_with_spin_orbit_per_eV_per_atom": 0.35, "dimensions_of_bonding": 3, "is_polar": false, "nearest_neighbours_Å": {"Zn–Zn": 2.65, "Ir–Zn": 2.66, "Pd–Zn": 2.68}, "neighbours": {"Ir": "12 Zn (4 at 2.66, 4 at 2.68 and 4 at 2.69 Å) [cuboctahedron]", "Pd": "12 Zn (4 at 2.68 and 8 at 2.71 Å) [cuboctahedron]", "Zn1": "4 Pd at 2.68 Å and 8 Zn at 2.71 Å [cuboctahedron]", "Zn2": "4 Ir at 2.66 Å and 8 Zn (4 at 2.68 and 4 at 2.70 Å) [cuboctahedron]", "Zn3": "8 Zn (4 at 2.65 and 4 at 2.70 Å) and 4 Ir at 2.68 Å [cuboctahedron]", "Zn4": "8 Zn (2 at 2.65, 4 at 2.68 and 2 at 2.71 Å), 2 Ir at 2.69 Å and 2 Pd at 2.71 Å [cuboctahedron]"}, "shortest_distances_of_other_pairs_Å": {"Ir–Ir": 3.72, "Pd–Pd": 3.79, "Ir–Pd": 3.86}, "lowest_mixture_of_other_formulas": [{"formula": "Ir3Zn10", "space_group": "Cm", "share_of_atoms": 0.5, "formation_energy_eV_per_atom": -0.266, "structure_is_by_analogy": true}, {"formula": "PdZn3", "space_group": "I4/mmm", "share_of_atoms": 0.333, "formation_energy_eV_per_atom": -0.376, "structure_is_from": "the Materials Project"}, {"formula": "Ir4Zn9", "space_group": "I4/mmm", "share_of_atoms": 0.167, "formation_energy_eV_per_atom": -0.305, "structure_is_from": "our own calculations"}], "energy_above_that_mixture_meV_per_atom": 35}, "structure": {"cell": {"a": 3.79, "c": 11.437}, "sites": [["Ir", "2g", 0, 0, 0.3372], ["Pd", "1a", 0, 0, 0], ["Zn", "1c", 0.5, 0.5, 0], ["Zn", "2e", 0, 0.5, 0.5], ["Zn", "2h", 0.5, 0.5, 0.3323], ["Zn", "4i", 0, 0.5, 0.17]], "relaxed_in": "r²SCAN", "before_relaxation": {"source": "a calculated one from the Alexandria database", "space_group": "P4/mmm", "cell": {"a": 3.833, "c": 11.62}, "sites": [["Ir", "2g", 0, 0, 0.3363], ["Pd", "1a", 0, 0, 0], ["Zn", "1c", 0.5, 0.5, 0], ["Zn", "2e", 0, 0.5, 0.5], ["Zn", "2h", 0.5, 0.5, 0.3325], ["Zn", "4i", 0, 0.5, 0.1693]]}}, "notes_on_the_results": {"notes": ["No lower state came from starting with parallel or opposed spins."]}, "run_times": {"relaxation_and_ground_state": ["The learned potential PET-MAD, first guess at the structure, which DFT may not use (12 atoms): 14 s on 4 vCPUs (AMD EPYC).", "r²SCAN single point, 10 runs (12 atoms): from 9 s (50 k-points, spin-polarised) to 22 s (243 k-points, spin-polarised, light settings) on 4 vCPUs (AMD EPYC), summing to 2.2 min.", "r²SCAN single point, 4 runs (24 atoms, spin-polarised, light settings): from 14 s (100 k-points) to 20 s (128 k-points) on 16 vCPUs (AMD EPYC), summing to 63 s.", "r²SCAN relaxation, 2 runs (12 atoms): 11 s (256 k-points, 5 steps) and 11 s (486 k-points, 4 steps) on 16 vCPUs (AMD EPYC).", "r²SCAN single point with band energies (12 atoms, 288 k-points, bands at 126 k-points): 11 s on 16 vCPUs (AMD EPYC).", "r²SCAN single point with density of states (12 atoms, 128 k-points, 1,024-point k-mesh for the density of states): 24 s on 4 vCPUs (AMD EPYC).", "r²SCAN+SOC single point with density of states (12 atoms, 128 k-points, 1,024-point k-mesh for the density of states): 28 s on 16 vCPUs (AMD EPYC).", "Together these used 44 vCPU-minutes."]}}